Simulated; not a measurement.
{"formula": "DyPdTl", "space_group": "P-62m", "property": "optical response and colour of a metal", "method": {"name": "r²SCAN", "program": "our DFT code", "known_error": "In our tests on 21 metals, its reflectance near 633 nm missed the measured one by 4 percentage points in the median, but by 19 to 28 in copper, TiN and AuAl₂, and in an earlier test by 38 in VN."}, "notes": ["The spectrum is that of independent particles, without local fields or spin–orbit coupling. The free electrons' damping isn't calculated, but taken as 0.1 eV. The transitions between bands are smeared by 0.1 eV, and their lifetimes, which would smooth peaks and dips, are left out.", "A reflectance is a flat surface's at normal incidence, and the colour is that of its mirror reflection in daylight. They and ε are means over polarisations. The film is free-standing and has that mean ε, and the sunlight is AM1.5G. The sphere is far smaller than the wavelength, and a value for a range is a mean over photon energy. The dip is the lowest clear local minimum from 390 to 750 nm, and its place is only rough.", "The 4f electrons of Dy are held in the core, so every transition from or to them is missing.", "The lowest plasmon is taken as the first energy at which ε₁ rises through zero with an ε₂ under 2, or under 5 if that zero is sharp. The strongest peak of energy loss can lie far higher. Over 8 eV ε₁ often grazes zero, so the plasmon can be many eV wide, and another zero could have counted. Its energy hasn't been tested against measurement.", "The remaining notes are on the crystal's structure and ground state.", "Dy is calculated as trivalent, with its 4f electrons held in the core, so their moment and levels are left out. Its PAW file is pslibrary's, regenerated with an added f projector that was set by agreement with VASP.", "The ground state's values with spin–orbit coupling are our DFT code's without it, plus the changes that VASP finds in r²SCAN, since our DFT code can't add it with our PAW files that hold 4f electrons in the core."], "caution": "The crystal's structure or ground state is in some doubt; see the notes after the results.", "values": {"unscreened_plasma_energy_of_free_electrons_eV": 3.63, "least_unscreened_plasma_energy_over_polarisations_eV": 2.77, "polarisation_of_plasmon_and_onset": "along c", "lowest_plasmon_eV": 11.45, "interband_onset_eV": null, "reflectance_percent": {"450 nm": 45, "550 nm": 54, "633 nm": 50, "650 nm": 49}, "permittivity_at_633_nm": {"ε1": 4.0, "ε2": 18}, "dip_in_reflectance": {"wavelength_nm": 440, "reflectance_percent": 45}, "interband_ε2": {"0.5 eV": 36, "0.75 eV": 31, "1 eV": 36, "1.25 eV": 24, "1.5 eV": 24, "2 eV": 19, "3 eV": 17, "5 eV": 6.4}, "colour_CIELAB": {"L*": 77, "a*": -3, "b*": 6, "C*": 7}, "sunlight_absorbed_by_an_opaque_piece_percent": 44, "daylight_through_a_10_nm_film_percent": 24, "width_of_hyperbolic_range_eV": 0.0, "absorption_of_a_small_sphere_in_water_um2_per_um3": {"400 to 700 nm": 15, "700 to 1350 nm": 6.0}, "mean_interband_ε2_from_800_to_2500_nm": 29}, "structure": {"cell": {"a": 7.791, "c": 3.755}, "sites": [["Dy", "3f", 0.4027, 0, 0], ["Pd", "1a", 0, 0, 0], ["Pd", "2d", "1/3", "2/3", 0.5], ["Tl", "3g", 0.7319, 0, 0.5]], "relaxed_in": "r²SCAN", "starting_structure": "a measured one from the Crystallography Open Database"}, "ground_state": {"method": "r²SCAN", "program": "our DFT code", "energy_above_hull_meV_per_atom": 0, "magnetic_order_without_4f_moments": "none"}, "notes_on_the_results": {"notes": ["The free electrons' plasma energy is 3.63 eV (2.8 across c and 4.9 along c). The plasmon is given for light polarised along c, where the crystal conducts best. That polarisation's ε₁ first rises through zero at 1.07 eV, but with an ε₂ of 20 that is too damped to count as a plasmon. The lowest zero that is sharp, or has little loss, is the plasmon at 11.45 eV.", "Up to 8 eV, the mean ε₂ of the transitions between bands has a local peak of 17 at 3.0 eV. For light polarised along c, the ε₂ of the transitions between bands is already over 1 at 0.3 eV, the lowest energy that is looked at, so no onset is given. A clear window, in which it stays under 1 just above the plasmon, is looked for only where the plasmon lies under 5 eV.", "At 633 nm, by axis, ε is 6.8 + 19i across c and −1.6 + 17i along c. Depending on the polarisation, it reflects 49% across c and 53% along c, a contrast of 4 points.", "The absorption of a small sphere of it in water has no strong, clear peak between 0.5 and 5 eV, but rises to 86 μm² per μm³ by 5 eV. The sphere's plasmon needs ε₁ near −3.5 and a small ε₂.", "From 1.49 eV to 2.23 eV, ε₁ is negative for one polarisation and positive for another, and that is the widest of several such stretches. But to count as hyperbolic it has to be larger in size than ε₂ in both, and no such range is 0.05 eV wide. Within that stretch it comes nearest at 1.76 eV, where ε is 4.4 + 17i across c and −4.4 + 16i along c.", "The remaining notes are on the crystal's structure and ground state.", "Learned potentials relaxed some other structures of this formula and put them higher, and DFT didn't calculate them, so one may still be lower."]}, "run_times": {"this_property": ["Our DFT code, r²SCAN single point with independent-particle optics (9 atoms, 432 k-points, 87 empty bands): 54 min on 4 vCPUs (AMD EPYC)."]}}